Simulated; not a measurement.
{"formula": "Dy3Ni6Al2", "space_group": "Im-3m", "property": "electron–phonon coupling and superconductivity", "method": {"name": "Harmonic phonons and their coupling to the electrons by linear response in r²SCAN, without spin–orbit coupling, and then the isotropic Eliashberg equations, with an assumed μ* of 0.13, the conventional value (arXiv:cond-mat/9604124), which we take at the phonons' root mean square energy", "program": "our DFT code", "known_error": "In our tests on 39 superconductors it gave 0.3 to 5.5 times the measured transition temperature, and typically 1.3 times, on 20 its λ was typically 1.5 times the value inferred from experiment, and a few metals that hardly superconduct, or don't, got transitions of up to 12 K, but no crystal in those tests has 4f moments."}, "notes": ["The mesh of phonons stands for a supercell 15 Å wide. The electrons' smearing of 0.4 eV, with which the phonons were calculated, can hide a weak charge-density wave. For the sums over the Fermi surface, the phonons and their coupling were interpolated onto a much denser mesh.", "The anisotropic transition temperature is from equations that let the gap vary over the Fermi surface, and follow the density of states away from the Fermi level.", "The 4f moments of Dy, which would break the pairs and could remove any transition, are left out.", "A transition temperature of zero means that none was found down to 0.1 K.", "The remaining notes are on the crystal's structure and ground state.", "Dy is calculated as trivalent, with its 4f electrons held in the core, so their moment and levels are left out. Its PAW file is pslibrary's, regenerated with an added f projector that was set by agreement with VASP."], "values": {"electron_phonon_coupling_lambda": 0.33, "lambda_by_the_element_that_moves": {"Dy": 0.12, "Ni": 0.14, "Al": 0.08}, "three_lowest_branches_share_of_lambda_percent": 6, "most_strongly_coupled_share_of_the_zone_that_gives_half_of_lambda_percent": 45, "superconducting_temperature_without_4f_moments_K": 0.0, "superconducting_temperature_at_other_mu_star_without_4f_moments_K": {"0.10": 0.19, "0.16": 0}, "superconducting_temperature_anisotropic_without_4f_moments_K": 0.15, "sommerfeld_coefficient_with_phonon_enhancement_mJ_per_K2_per_mol_of_formula_units": 19, "states_of_both_spins_at_fermi_level_per_eV_per_atom": 0.54, "plasma_energy_eV": 2.2, "root_mean_square_fermi_speed_1e6_m_per_s": 0.23, "coupling_weighted_logarithmic_mean_phonon_energy_meV": 17, "coupling_weighted_root_mean_square_phonon_energy_meV": 21, "lambda_times_mean_square_phonon_energy_meV2": 140, "phonon_energy_below_which_half_of_lambda_lies_meV": 18, "highest_phonon_energy_meV": 43}, "structure": {"cell": {"a": 8.849}, "sites": [["Dy", "12e", 0.2942, 0, 0], ["Ni", "24h", 0, 0.334, 0.334], ["Al", "8c", 0.25, 0.25, 0.25]], "relaxed_in": "r²SCAN", "starting_structure": "a measured one from the Crystallography Open Database"}, "ground_state": {"method": "r²SCAN", "program": "our DFT code", "energy_above_hull_meV_per_atom": 0, "magnetic_order_without_4f_moments": "none"}, "notes_on_the_results": {"notes": ["With an eighth of the points on the mesh for the Fermi surface, λ comes out 4% higher. The density of states on the mesh for the Fermi surface is 6% below the converged one, so λ is probably about as much too low. The figure that is given for the states at the Fermi level is the converged one, and not the mesh's. There were 2 runs, in which the phonons' mesh, the k-points and the Fermi surface's mesh stood for supercells of the following widths. At 15, 31 and 92 Å, the Fermi surface wasn't well resolved, and λ was 0.33. The run at 15, 31 and 123 Å gave this result. The phonons' own mesh wasn't refined."]}, "run_times": {"this_property": ["Our DFT code, r²SCAN single point, 2 runs (22 atoms): 19 s (3×3×3 k-mesh) and 52 s (7×7×7 k-mesh) on 4 vCPUs (Intel Xeon).", "Our DFT code, r²SCAN relaxation (22 atoms, 5×5×5 k-mesh, 2 steps): 10 s on 16 vCPUs (Intel Xeon).", "Our DFT code, r²SCAN DFPT electron–phonon coupling with its ground state, Boltzmann resistivity and Eliashberg equations, 2 runs (22 atoms, 4×4×4 k-mesh, 2×2×2 q-mesh): 26 min (12×12×12 fine k- and q-mesh) and 30 min (16×16×16 fine k- and q-mesh) on 60 vCPUs (Intel Xeon).", "Together these used 56 vCPU-hours."]}}